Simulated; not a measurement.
{"formula": "Cu3Au4Al2", "space_group": "C2/m", "property": "relaxed structure and formation energy", "method": {"name": "r²SCAN", "program": "our DFT code", "known_error": "On alloys and other crystals with few anions or none in our tests, it missed measured formation enthalpies by 0.05 eV per atom and volumes by 1.5% on average. Its competing phases and elements may have used any of our builds. Put on one zero, their energies agreed within 0.13 meV per atom in nine of ten, but about one magnetic run in fifty ended in another state."}, "notes": ["A learned potential took the relaxation's first steps, and DFT finished it. No distortion of lower symmetry was looked for, except any that an order of spins or orbitals brings, so the crystal may be unstable against one.", "The values with spin–orbit coupling rest on a further run, with no atom moved. All the others leave it out. In our tests on six compounds, our DFT code and VASP differed by 0.01 eV per atom on average in the coupling's effect on the formation energy.", "The hull is built from a list of measured and predicted phases of these elements, in the same method. Most of those were relaxed by a learned potential and then loosely by DFT, which in a few left the potential's cell as it was.", "In our tests the cohesive energies of 22 transition metals missed by 0.4 eV per atom on average, and a compound carries its elements' errors in proportion.", "The states at the Fermi level are averaged over about 0.1 eV.", "A label such as Cu1 counts that element's sites, in the structure's order.", "The formation energy is relative to fcc Cu, fcc Au and fcc Al.", "Our list of phases has no other structure of this formula, so none was compared."], "values": {"formation_energy_eV_per_atom": -0.22, "energy_above_hull_meV_per_atom": 16, "cohesive_energy_eV_per_atom": 3.84, "band_gap_eV": 0.0, "states_at_fermi_level_per_eV_per_atom": 0.27, "unenhanced_sommerfeld_coefficient_mJ_per_K2_per_mol_of_atoms": 0.64, "density_g_per_cm3": 12.9, "volume_Å3_per_atom": 14.77, "magnetic_order": "none", "formation_energy_with_spin_orbit_eV_per_atom": -0.238, "band_gap_with_spin_orbit_eV": 0.0, "states_at_fermi_level_with_spin_orbit_per_eV_per_atom": 0.28, "dimensions_of_bonding": 3, "is_polar": false, "nearest_neighbours_Å": {"Cu–Al": 2.61, "Au–Al": 2.64, "Cu–Au": 2.64}, "neighbours": {"Cu1": "8 Au (6 at 2.69 and 2 at 2.73 Å) and 4 Al at 2.93 Å [cuboctahedron]", "Cu2": "3 Al (1 at 2.61 and 2 at 2.87 Å), 3 Cu (1 at 2.63 and 2 at 2.68 Å) and 6 Au (1 at 2.64, 3 at 2.78 and 2 at 2.79 Å) [cuboctahedron]", "Au1": "6 Cu at 2.64 to 2.79 Å, 3 Al (2 at 2.64 and 1 at 2.75 Å) and 3 Au (1 at 2.80 and 2 at 2.90 Å) [cuboctahedron]", "Au2": "4 Al (2 at 2.68 and 2 at 2.77 Å), 4 Cu (2 at 2.69, 1 at 2.73 and 1 at 2.78 Å) and 4 Au (2 at 2.90 and 2 at 2.91 Å) [cuboctahedron]", "Al": "5 Cu (1 at 2.61, 2 at 2.87 and 2 at 2.93 Å) and 7 Au at 2.64 to 2.77 Å [cuboctahedron]"}, "lowest_mixture_of_other_formulas": [{"formula": "Au2CuAl", "space_group": "Fm-3m", "share_of_atoms": 0.778, "formation_energy_eV_per_atom": -0.262, "structure_is_from": "the Materials Project"}, {"formula": "Cu2AuAl", "space_group": "Pmmn", "share_of_atoms": 0.111, "formation_energy_eV_per_atom": -0.245, "structure_is_by_analogy": true}, {"formula": "Cu3Au", "space_group": "Pm-3m", "share_of_atoms": 0.111, "formation_energy_eV_per_atom": -0.041, "structure_is_from": "the Materials Project"}], "energy_above_that_mixture_meV_per_atom": 16}, "structure": {"cell": {"a": 8.222, "b": 4.044, "c": 8.159, "beta": 101.45}, "sites": [["Cu", "2a", 0, 0, 0], ["Cu", "4i", 0.3376, 0, 0.454], ["Au", "4i", 0.0157, 0, 0.3325], ["Au", "4i", 0.3362, 0, 0.1129], ["Al", "4i", 0.3234, 0, 0.771]], "relaxed_in": "r²SCAN", "before_relaxation": {"source": "a calculated one from the Alexandria database", "space_group": "C2/m", "cell": {"a": 7.975, "b": 4.192, "c": 8.292, "beta": 96.63}, "sites": [["Cu", "2a", 0, 0, 0], ["Cu", "4i", 0.3377, 0, 0.461], ["Au", "4i", 0.0125, 0, 0.3316], ["Au", "4i", 0.3352, 0, 0.1161], ["Al", "4i", 0.3274, 0, 0.777]]}}, "notes_on_the_results": {"notes": ["No lower state came from starting with parallel spins."]}, "run_times": {"relaxation_and_ground_state": ["The learned potential PET-MAD, first guess at the structure, which DFT may not use (9 atoms): 14 s on 4 vCPUs (AMD EPYC).", "Our DFT code, r²SCAN single point, 2 runs (9 atoms): 10 s (72 k-points, spin-polarised) and 13 s (288 k-points, light settings) on 4 vCPUs (AMD EPYC).", "Our DFT code, r²SCAN single point, 3 runs (9 atoms): from 8 s (288 k-points, spin-polarised, light settings) to 12 s (720 k-points) on 16 vCPUs (AMD EPYC), summing to 28 s.", "Our DFT code, r²SCAN relaxation, 3 runs (9 atoms): from 19 s (300 k-points, 9 steps) to 29 s (720 k-points, 8 steps) on 16 vCPUs (AMD EPYC), summing to 71 s.", "Our DFT code, r²SCAN single point with band energies (9 atoms, 320 k-points, bands at 437 k-points): 17 s on 16 vCPUs (AMD EPYC).", "Our DFT code, r²SCAN single point with density of states (9 atoms, 147 k-points, 1,176-point k-mesh for the density of states): 9 s on 16 vCPUs (AMD EPYC).", "Our DFT code, r²SCAN+SOC single point with density of states (9 atoms, 147 k-points, 1,176-point k-mesh for the density of states): 37 s on 16 vCPUs (AMD EPYC).", "Together these used 46 vCPU-minutes."]}}